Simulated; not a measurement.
{"formula": "La2Zn2O5", "space_group": "Pnma", "property": "point defect", "of": {"defect": "Li on Zn's site", "site": ["Zn", "4a", 0, 0, 0]}, "method": {"name": "DD-RSH-CAM supercell at one k-point, with the atoms held where r²SCAN left them after a search in PBEsol, and corrected for its size", "program": "VASP 6.6.1, with our DFT code for the band gap and the permittivities, and pydefect 0.10.1 for the correction", "known_error": "Four deep acceptors' levels were 0.4 to 1.2 eV deeper than measured."}, "notes": ["This Li has no valence electron left to give once the defect's charge is −1, so at +1 the further holes are on the host's atoms. Only the nearest neighbours are listed, so longer bonds may be left out.", "In our tests on nine oxides of Zn, Cd or main-group metals, DD-RSH-CAM's gap was always wider than the measured one, by 0.7 eV on average. So this gap may be too wide, and levels may lie nearer one edge or both than is given.", "The remaining notes are on the crystal's structure and ground state.", "The gap of an oxide of Zn, Cd, In or tetravalent Sn in r²SCAN is often half the real one."], "caution": "Some of these results are doubtful; see the notes after them.", "values": {"host_band_gap_eV": 4.72, "stable_charges": [1, -1], "transition_levels": [{"charges": "+1/-1", "above_valence_band_eV": 0.84, "below_conduction_band_eV": 3.88}]}, "structure": {"cell": {"a": 5.545, "b": 15.868, "c": 5.682}, "sites": [["La", "8d", 0.0288, 0.1133, 0.4882], ["Zn", "4a", 0, 0, 0], ["Zn", "4c", 0.0439, 0.25, 0.9487], ["O", "4c", 0.399, 0.25, 0.8775], ["O", "8d", 0.0353, 0.6415, 0.9189], ["O", "8d", 0.2143, 0.5174, 0.2878]], "relaxed_in": "r²SCAN", "starting_structure": "a calculated one from the Alexandria database"}, "ground_state": {"method": "r²SCAN", "program": "our DFT code", "energy_above_hull_meV_per_atom": 52, "magnetic_order": "none"}, "notes_on_the_results": {"notes": ["Charges from +1 to −1 were calculated, in a supercell of 144 atoms whose images lie 11.4 Å apart. There, at one mean-value k-point, away from Γ, VASP relaxed ten defect structures with PBEsol, and then, with r²SCAN, the best at each charge that the defect held. A relaxation stops, often at its first step in the second functional, once it is predicted to gain under 4 meV more in the first or 8 meV in the second, and that gain is counted. One that runs out of steps may have up to 50 meV left. The size correction (after Kumagai and Oba) uses a static permittivity of 23 to 27 by axis. Of two sites it is on the one that is lowest at a charge of −1, by 0.13 eV in PBEsol. Its other charges were started only there, and on another site its levels may differ.", "VASP then ran DD-RSH-CAM on three of the defect's structures and on the perfect cell, with the atoms held. Those are the states that were stable in r²SCAN or might become so, and the hybrid hasn't tested any other charge. The valence-band top is the perfect cell's highest level, moved by r²SCAN's step from its k-point to the true top, and the gap of 4.7 eV is DD-RSH-CAM's by our DFT code. DD-RSH-CAM's share of exact exchange falls from 100% at short range to 23% at long range, which is the inverse of the crystal's electronic permittivity, and is half way between at 0.3 Å.", "As the Fermi level rises through the gap, the defect's charge goes from +1 to −1. (+1/−1) lies 0.84 eV above the valence-band top and 3.88 eV below the conduction-band bottom. It takes more than one electron at once (negative U), and there the charge 0 lies 0.39 eV higher.", "Counting from the valence-band top, the study from r²SCAN's energies, in HSE06's gap of 3.4 eV, has (0/−1) not settled.", "At a charge of −1, it has 6 O at 2.01 to 2.31 Å, where Zn had 6 O at 2.01 to 2.30 Å. At a charge of +1, it has 5 O at 1.86 to 2.08 Å, where Zn had 6 O at 2.01 to 2.30 Å (of which 1 O is now 2.70 Å away), and lies 0.4 Å off the site, and 2 O atoms have moved 0.6 to 0.7 Å off their sites, and two O have formed a bond of 1.53 Å.", "At a charge of +1, DD-RSH-CAM leaves a force of 1.4 eV/Å, net of any in the perfect cell, on an atom, so that state might gain up to some tenths of an eV by relaxing.", "Not every starting structure settled in the search for a distortion that traps a hole at a charge of −1, so a lower state at a charge of 0 may have been missed."]}, "run_times": {"this_property": ["Our DFT code, r²SCAN DFPT permittivity and Born charges with their ground state (36 atoms, 32 k-points, further k-points of its own for the field's response): 6 s on one H100 GPU.", "Our DFT code, RPA@r²SCAN dielectric matrix at one q-point with its ground state (36 atoms, 2 k-points, 2,086 empty bands, 150 eV screening cutoff): 1.8 min on 16 vCPUs (AMD EPYC).", "Our DFT code, DD-RSH-CAM single point (36 atoms, 18 k-points): 5.6 min on 16 vCPUs (AMD EPYC).", "Our DFT code, r²SCAN single point (36 atoms, 18 k-points): 64 s on 4 vCPUs (AMD EPYC 7R43).", "Our DFT code, HSE06 single point (36 atoms, 18 k-points): 6.5 min on 16 vCPUs (AMD EPYC).", "Our DFT code, r²SCAN single point with band energies (36 atoms, 36 k-points, bands at 4 k-points): 33 s on 4 vCPUs (Intel Xeon 6975P-C).", "Our DFT code, r²SCAN DFPT Γ-point phonons, permittivity and Born charges with their ground state (36 atoms, 32 k-points, further k-points of its own for the field's response): 10 s on one H100 GPU.", "pydefect, finite-size charge corrections, 17 runs: 2 to 5 s each on 4 vCPUs, summing to 59 s.", "Its runs, timed or not, include those on the perfect crystal, and the semilocal search for the defect's structures."]}}